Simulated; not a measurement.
{"formula": "Rb2In2B2P4O16(OH)2", "space_group": "P-1", "property": "refractive index and optical absorption", "method": {"name": "r²SCAN by independent particles, moved to HSE06's gap, without excitons, local fields, phonons or spin–orbit coupling", "program": "dft", "known_error": "In our tests on 54 crystals with direct gaps over 1.2 eV, it missed the refractive index measured below the gap by 3% on average, while Abbe numbers were about a quarter too high, and absorption near the edge was often only half the measured."}, "notes": ["The onsets share the error of HSE06's gap. In our tests on 19 crystals other than halides to which it gave over 6 eV, HSE06 missed the measured gap, mostly an edge of absorption, by 0.65 eV on average, and was usually too narrow.", "The remaining notes are on the crystal's structure and ground state.", "The gap in r²SCAN is typically 20 to 30% too narrow, by our tests."], "structure": {"cell": {"a": 5.342, "b": 8.405, "c": 8.461, "alpha": 87.72, "beta": 80.11, "gamma": 86.92}, "sites": [["Rb", "2i", 0.2232, 0.3288, 0.1173], ["In", "2i", 0.2192, 0.8116, 0.2055], ["H", "2i", 0.0961, 0.8771, 0.5284], ["B", "2i", 0.3912, 0.7278, 0.5632], ["P", "2i", 0.284, 0.9345, 0.8092], ["P", "2i", 0.3087, 0.4186, 0.6943], ["O", "2i", 0.0363, 0.9844, 0.7453], ["O", "2i", 0.0633, 0.3602, 0.7906], ["O", "2i", 0.2197, 0.808, 0.4628], ["O", "2i", 0.2248, 0.818, 0.9532], ["O", "2i", 0.2508, 0.5979, 0.6566], ["O", "2i", 0.3729, 0.3304, 0.5334], ["O", "2i", 0.4264, 0.075, 0.8469], ["O", "2i", 0.4617, 0.841, 0.6728], ["O", "2i", 0.4697, 0.5991, 0.2132]], "relaxed_in": "r²SCAN", "starting_structure": "a measured one from the Crystallography Open Database"}, "values": {"refractive_index_at_long_wavelengths": 1.6, "electronic_permittivity": 2.55, "refractive_index_at_589_nm": 1.61, "refractive_index_at_589_nm_by_polarisation": {"at 43° from b": 1.6, "at 31° from c": 1.61, "at 43° from a": 1.62}, "birefringence_at_long_wavelengths": 0.017, "birefringence_at_589_nm": 0.018, "abbe_number": 79, "onset_of_direct_absorption_at_1_per_μm_eV": 6.92, "onset_above_band_gap_eV": 0.65, "onset_of_direct_absorption_at_10_per_μm_eV": 7.62, "direct_absorption_at_589_nm_per_μm": 0, "efficiency_of_an_ideal_solar_cell_0.5_μm_thick_by_direct_absorption_percent": 0.0}, "ground_state": {"method": "r²SCAN", "program": "dft", "energy_above_hull_meV_per_atom": 0, "magnetic_order": "none"}, "notes_on_the_results": {"notes": ["Every transition is moved up by 1.18 eV, which makes the least direct gap 6.29 eV, as in HSE06. The band gap in HSE06 is 6.26 eV, and without phonons nothing is absorbed between the two.", "The transition across r²SCAN's least direct gap, at Γ, is forbidden or nearly so: its Kane energy 2|p|²/m is under 0.01 eV. The first transition at that point whose mean Kane energy is 1 eV or more lies 1.43 eV higher.", "Direct absorption that is under 1 per μm, but can still matter in a thick piece, begins at the least direct gap of 6.29 eV.", "Some polarisation reaches 1 per μm at 6.78 eV, and at 7.09 eV all of them do, a spread of 0.31 eV. The first polarisation lies at 18° from b and the last at 31° from c, 74° apart.", "Up to 13 eV, the mean ε₂, smoothed, has peaks of 0.99 at 8.4 eV and 2.8 at 12.4 eV."]}, "run_times": {"this_property": ["HSE06 single point with band energies (30 atoms, 18 k-points, bands at 7 k-points): 36 s on 16 vCPUs (AMD EPYC).", "r²SCAN single point with independent-particle optics, 2 runs (30 atoms, 54 k-points): 19 s (1 k-point for the optics, 54 empty bands) and 4.5 min (84 empty bands) on 16 vCPUs (AMD EPYC).", "Together these used 87 vCPU-minutes."]}}